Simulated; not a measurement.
{"series": "Permittivity and gap: rutile TiO₂ with 1 Zr for Ti in 8 formula units, as a (hkl) film at −2% biaxial strain", "what_changes": "the film's plane", "about": "These values are gathered from the members' own records, and the series may have further members that aren't given here. A pair of members is compared in the methods that have both. The methods disagree on it if two put it in opposite orders, each by more than any stated margin, and it's otherwise too close to tell if one is within that margin. Signs are counted likewise. A percentage is null where the mean size is within the margin. Agreement between methods doesn't show that they're right.", "quantities": [{"quantity": "1000 over the static permittivity normal to the film", "methods_and_checks": ["DFT in VASP at 0 K, in small ordered cells, from structures that the learned potential PET-MAD proposed. Each functional has its own relaxations. A ferroelectric cell's permittivity is that of one frozen domain. So a dopant or strain that makes it more polar can lower it here, and yet raise it at room temperature, by bringing the Curie point nearer. No such permittivity has a check against measurements. Of the checks against measurements that bear on such cells, r²SCAN+rVV10 passed 1 and missed 4, as the members' records say. It missed the check of changes with doping and alloying. A doped cell is one arrangement in one shape of cell, either of which can decide the sign of a change. Undoped rutile TiO₂ is much too soft here. Its permittivity in r²SCAN+rVV10 is about 270 along a and 440 along c, against a measured 90 and 167 at room temperature, and 115 and 251 at 4 K (Samara and Peercy). So it probably turns polar too readily with strain or dopants. In PBEsol even the stress-free crystal distorts, by its vibration at (½, ½, ¼), which the real one doesn't."], "members": [{"member": "(001)", "note": "By formal charges, its ions' shifts give a polarisation in µC/cm² of 0 in r²SCAN+rVV10, 0 in PBEsol and 4.2 in the LDA. Its own record lists a doubt.", "r²SCAN+rVV10": 3.3, "PBEsol": 2.5, "LDA": 4.5}, {"member": "(110)", "note": "By formal charges, its ions' shifts give a polarisation in µC/cm² of 0.7 in r²SCAN+rVV10, 0.9 in PBEsol and 1.1 in the LDA. Its own record lists a doubt.", "r²SCAN+rVV10": 6.8, "PBEsol": 7.4, "LDA": 8.8}], "agreement": {"margin": 0.3, "all methods": {"on_each_member's_sign": {"agree": 2, "disagree": 0}, "on_each_pair's_order": {"agree": 1, "disagree": 0}}, "PBEsol against r²SCAN+rVV10": {"on_each_member's_sign": {"agree": 2, "disagree": 0}, "on_each_pair's_order": {"agree": 1, "disagree": 0}, "mean_difference": -0.1, "mean_absolute_difference_as_percent_of_the_mean_size": 13.9, "mean_absolute_difference_in_changes_between_members_as_percent_of_their_mean_size": 40.0}, "LDA against r²SCAN+rVV10": {"on_each_member's_sign": {"agree": 2, "disagree": 0}, "on_each_pair's_order": {"agree": 1, "disagree": 0}, "mean_difference": 1.6, "mean_absolute_difference_as_percent_of_the_mean_size": 31.7, "mean_absolute_difference_in_changes_between_members_as_percent_of_their_mean_size": 22.9}}}, {"quantity": "1000 over the mean static permittivity", "methods_and_checks": ["DFT in VASP at 0 K, in small ordered cells, from structures that the learned potential PET-MAD proposed. Each functional has its own relaxations. A ferroelectric cell's permittivity is that of one frozen domain. So a dopant or strain that makes it more polar can lower it here, and yet raise it at room temperature, by bringing the Curie point nearer. No such permittivity has a check against measurements. Of the checks against measurements that bear on such cells, r²SCAN+rVV10 passed 1 and missed 4, as the members' records say. It missed the check of changes with doping and alloying. A doped cell is one arrangement in one shape of cell, either of which can decide the sign of a change. Undoped rutile TiO₂ is much too soft here. Its permittivity in r²SCAN+rVV10 is about 270 along a and 440 along c, against a measured 90 and 167 at room temperature, and 115 and 251 at 4 K (Samara and Peercy). So it probably turns polar too readily with strain or dopants. In PBEsol even the stress-free crystal distorts, by its vibration at (½, ½, ¼), which the real one doesn't."], "members": [{"member": "(001)", "note": "By formal charges, its ions' shifts give a polarisation in µC/cm² of 0 in r²SCAN+rVV10, 0 in PBEsol and 4.2 in the LDA. In PBEsol a direction is too flat to resolve, so the value may be as low as 0. Its own record lists a doubt.", "r²SCAN+rVV10": 4.5, "PBEsol": 3.6, "LDA": 5.4}, {"member": "(110)", "note": "By formal charges, its ions' shifts give a polarisation in µC/cm² of 0.7 in r²SCAN+rVV10, 0.9 in PBEsol and 1.1 in the LDA. Its own record lists a doubt.", "r²SCAN+rVV10": 9.0, "PBEsol": 8.3, "LDA": 10.9}], "agreement": {"margin": 0.3, "all methods": {"on_each_member's_sign": {"agree": 2, "disagree": 0}, "on_each_pair's_order": {"agree": 1, "disagree": 0}}, "PBEsol against r²SCAN+rVV10": {"on_each_member's_sign": {"agree": 2, "disagree": 0}, "on_each_pair's_order": {"agree": 1, "disagree": 0}, "mean_difference": -0.8, "mean_absolute_difference_as_percent_of_the_mean_size": 11.9, "mean_absolute_difference_in_changes_between_members_as_percent_of_their_mean_size": 4.4}, "LDA against r²SCAN+rVV10": {"on_each_member's_sign": {"agree": 2, "disagree": 0}, "on_each_pair's_order": {"agree": 1, "disagree": 0}, "mean_difference": 1.4, "mean_absolute_difference_as_percent_of_the_mean_size": 20.7, "mean_absolute_difference_in_changes_between_members_as_percent_of_their_mean_size": 22.2}}}, {"quantity": "the permittivity between fields of ±1 MV/cm normal to the film", "methods_and_checks": ["DFT in VASP at 0 K, in small ordered cells, from structures that the learned potential PET-MAD proposed. Each functional has its own relaxations. Of the checks against measurements that bear on such cells, r²SCAN+rVV10 passed none and missed 1, as the members' records say. A doped cell is one arrangement in one shape of cell, either of which can decide the sign of a change."], "members": [{"member": "(001)", "note": "Its own record lists a doubt.", "r²SCAN+rVV10": 227.0, "PBEsol": 268.0, "LDA": 189.0}, {"member": "(110)", "note": "Its own record lists a doubt.", "r²SCAN+rVV10": 236.0, "PBEsol": 271.0, "LDA": 190.0}], "agreement": {"margin": 5.7, "all methods": {"on_each_member's_sign": {"agree": 2, "disagree": 0}, "on_each_pair's_order": {"agree": 0, "disagree": 0, "too_close_to_tell": 1}}, "PBEsol against r²SCAN+rVV10": {"on_each_member's_sign": {"agree": 2, "disagree": 0}, "on_each_pair's_order": {"agree": 0, "disagree": 0, "too_close_to_tell": 1}, "mean_difference": 38.0, "mean_absolute_difference_as_percent_of_the_mean_size": 16.4, "mean_absolute_difference_in_changes_between_members_as_percent_of_their_mean_size": 66.7}, "LDA against r²SCAN+rVV10": {"on_each_member's_sign": {"agree": 2, "disagree": 0}, "on_each_pair's_order": {"agree": 0, "disagree": 0, "too_close_to_tell": 1}, "mean_difference": -42.0, "mean_absolute_difference_as_percent_of_the_mean_size": 18.1, "mean_absolute_difference_in_changes_between_members_as_percent_of_their_mean_size": 88.9}}}, {"quantity": "the gap, in eV", "methods_and_checks": ["DFT in VASP at 0 K, in small ordered cells, from structures that the learned potential PET-MAD proposed. Each functional has its own relaxations, but for the hybrids and any G₀W₀, which are on the r²SCAN+rVV10 structures. Of the checks against measurements that bear on such cells, HSE06 passed 1 and missed none, as the members' records say. A doped cell is one arrangement in one shape of cell, either of which can decide the sign of a change."], "members": [{"member": "(001)", "note": "Its own record lists a doubt.", "r²SCAN+rVV10": 2.35, "PBEsol": 1.98, "LDA": 1.95, "HSE06": 3.56, "dielectric-dependent hybrid": 3.21}, {"member": "(110)", "note": "Its own record lists a doubt.", "r²SCAN+rVV10": 2.34, "PBEsol": 1.98, "LDA": 1.95, "HSE06": 3.54, "dielectric-dependent hybrid": 3.23}], "agreement": {"margin": 0.02, "all methods": {"on_each_member's_sign": {"agree": 2, "disagree": 0}, "on_each_pair's_order": {"agree": 0, "disagree": 0, "too_close_to_tell": 1}}, "PBEsol against r²SCAN+rVV10": {"on_each_member's_sign": {"agree": 2, "disagree": 0}, "on_each_pair's_order": {"agree": 0, "disagree": 0, "too_close_to_tell": 1}, "mean_difference": -0.365, "mean_absolute_difference_as_percent_of_the_mean_size": 15.6, "mean_absolute_difference_in_changes_between_members_as_percent_of_their_mean_size": null}, "LDA against r²SCAN+rVV10": {"on_each_member's_sign": {"agree": 2, "disagree": 0}, "on_each_pair's_order": {"agree": 0, "disagree": 0, "too_close_to_tell": 1}, "mean_difference": -0.395, "mean_absolute_difference_as_percent_of_the_mean_size": 16.8, "mean_absolute_difference_in_changes_between_members_as_percent_of_their_mean_size": null}, "HSE06 against r²SCAN+rVV10": {"on_each_member's_sign": {"agree": 2, "disagree": 0}, "on_each_pair's_order": {"agree": 0, "disagree": 0, "too_close_to_tell": 1}, "mean_difference": 1.21, "mean_absolute_difference_as_percent_of_the_mean_size": 51.4, "mean_absolute_difference_in_changes_between_members_as_percent_of_their_mean_size": null}, "dielectric-dependent hybrid against r²SCAN+rVV10": {"on_each_member's_sign": {"agree": 2, "disagree": 0}, "on_each_pair's_order": {"agree": 0, "disagree": 0, "too_close_to_tell": 1}, "mean_difference": 0.875, "mean_absolute_difference_as_percent_of_the_mean_size": 37.3, "mean_absolute_difference_in_changes_between_members_as_percent_of_their_mean_size": null}}}]}